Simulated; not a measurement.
{"formula": "Sr3Mg2Ga4", "space_group": "C2/m", "property": "orbital make-up of the electronic states", "method": {"name": "r²SCAN, with Löwdin's projections of the states", "program": "our DFT code", "known_error": "In our tests on 61 crystals, our DFT code and VASP agreed within 0.05 eV on a centre and 1 point on a share nine times in ten, but another choice of orbitals often changes a share by 10 to 60% of itself, and typically moves a centre by 0.1 eV, or by 0.3 for an early metal's d and 0.7 for a metal's p."}, "notes": ["Our DFT code projects the states on free atoms' orbitals, made orthogonal by Löwdin's method, and our own script averages over energy, so counts and shares are approximate.", "A shell's centre is the mean energy of the middle 80% of its filled states, over all its element's atoms, and its marks are the means around their 10% and 90% points. Its count includes its share of the bonds, so a formally empty shell has one too.", "Energies are from the Fermi level, and states are counted down to −17 eV. A shell may have gaps between its marks, so its centre is a mean and needn't be a level. Weight in a distant band can pull a mark far out, and the centre too.", "Densities of states are of both spins, and are converged to about 5%, except beside narrow peaks and in dips. Those at the Fermi level are averaged over about 0.1 eV, so beside a steep edge they take in its tail.", "The rest of the states lies in shells that aren't named, such as most elements' outer s, or in no orbital, as between the atoms. Most metals' empty p shells aren't projected on, so their neighbours' counts and shares take in part of that weight.", "The empty d shell of Sr is projected on for the shares, and not for the counts.", "The d shell of Sr is wide enough to take in part of the neighbours' states, so its weight at the Fermi level can be too high."], "structure": {"cell": {"a": 11.931, "b": 4.616, "c": 9.252, "beta": 107.09}, "sites": [["Sr", "2a", 0, 0, 0], ["Sr", "4i", 0.3743, 0, 0.3042], ["Mg", "4i", 0.3229, 0, 0.654], ["Ga", "4i", 0.0821, 0, 0.4262], ["Ga", "4i", 0.2691, 0, 0.9381]], "relaxed_in": "r²SCAN", "starting_structure": "a calculated one from the Alexandria database"}, "values": {"filled_shells": {"Ga 4s": {"electrons_per_atom": 1.5, "centre_eV": -5.99, "lower_mark_eV": -7.6, "upper_mark_eV": -2.8}, "Ga 4p": {"electrons_per_atom": 3.0, "centre_eV": -1.55, "lower_mark_eV": -4.6, "upper_mark_eV": -0.3}}, "states_at_the_fermi_level_per_eV_per_atom": 0.47, "mean_states_per_eV_per_atom_in_ranges_from_the_fermi_level": {"−1.5 to 0 eV": 0.63, "−0.3 to 0 eV": 0.54, "0 to 0.3 eV": 0.5, "0 to 1.5 eV": 0.43}, "shares_at_the_fermi_level_percent": {"Ga 4p": 55, "Sr 4d": 35, "Ga 4s": 2, "the rest": 8}, "states_at_the_fermi_level_per_eV_per_atom_of_its_element": {"Sr 4d": 0.49, "Ga 4s": 0.025, "Ga 4p": 0.59}}, "ground_state": {"method": "r²SCAN", "program": "our DFT code", "energy_above_hull_meV_per_atom": 56, "magnetic_order": "none"}, "notes_on_the_results": {"notes": ["Within 1.5 eV of the Fermi level the density of states, per eV and atom and averaged over about 0.1 eV, is highest (0.73) at −0.80 eV. It stays above half of that from −1.63 to +0.68 eV, which reaches beyond those 1.5 eV. Within 1.5 eV of the Fermi level it is lowest (0.33) at +0.80 eV."]}, "run_times": {"this_property": ["Our DFT code, r²SCAN single point with density of states, 2 runs (9 atoms, 256 k-points, 1,800-point k-mesh for the density of states): 42 to 43 s each on 16 vCPUs (AMD EPYC).", "Of these, the runs added for the analysis of the shells (methods run: r²SCAN) used 11 vCPU-minutes.", "Of these, the runs added for the analysis of the Fermi level (methods run: r²SCAN) used 11 vCPU-minutes.", "A calculation may also rest on runs that weren't added for it."]}}